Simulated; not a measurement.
{"series": "Permittivity and gap: a (hkl) superlattice of anatase TiO₂ and ZrO₂, with 2 and 2 planes of cations in turn, stress-free", "what_changes": "the layers' plane", "about": "These values are gathered from the members' own records, and the series may have further members that aren't given here. A pair of members is compared in the methods that have both. The methods disagree on it if two put it in opposite orders, each by more than any stated margin, and it's otherwise too close to tell if one is within that margin. Signs are counted likewise. A percentage is null where the mean size is within the margin. Agreement between methods doesn't show that they're right.", "quantities": [{"quantity": "1000 over the static permittivity normal to the layers", "methods_and_checks": ["DFT in VASP at 0 K, in small ordered cells, from structures that the learned potential PET-MAD proposed. Each functional has its own relaxations. A ferroelectric cell's permittivity is that of one frozen domain. So a dopant or strain that makes it more polar can lower it here, and yet raise it at room temperature, by bringing the Curie point nearer. No such permittivity has a check against measurements. Of the checks against measurements that bear on such cells, r²SCAN+rVV10 passed 1 and missed 2, as the members' records say. None was of a superlattice."], "members": [{"member": "(001)", "note": "Its own record lists a doubt.", "r²SCAN+rVV10": 55.0, "PBEsol": 52.7, "LDA": 56.2}, {"member": "(100)", "note": "Its own record lists a doubt.", "r²SCAN+rVV10": 36.6, "PBEsol": 36.0, "LDA": 38.8}], "agreement": {"margin": 0.6, "all methods": {"on_each_member's_sign": {"agree": 2, "disagree": 0}, "on_each_pair's_order": {"agree": 1, "disagree": 0}}, "PBEsol against r²SCAN+rVV10": {"on_each_member's_sign": {"agree": 2, "disagree": 0}, "on_each_pair's_order": {"agree": 1, "disagree": 0}, "mean_difference": -1.45, "mean_absolute_difference_as_percent_of_the_mean_size": 3.2, "mean_absolute_difference_in_changes_between_members_as_percent_of_their_mean_size": 9.2}, "LDA against r²SCAN+rVV10": {"on_each_member's_sign": {"agree": 2, "disagree": 0}, "on_each_pair's_order": {"agree": 1, "disagree": 0}, "mean_difference": 1.7, "mean_absolute_difference_as_percent_of_the_mean_size": 3.7, "mean_absolute_difference_in_changes_between_members_as_percent_of_their_mean_size": 5.4}}}, {"quantity": "1000 over the mean static permittivity", "methods_and_checks": ["DFT in VASP at 0 K, in small ordered cells, from structures that the learned potential PET-MAD proposed. Each functional has its own relaxations. A ferroelectric cell's permittivity is that of one frozen domain. So a dopant or strain that makes it more polar can lower it here, and yet raise it at room temperature, by bringing the Curie point nearer. No such permittivity has a check against measurements. Of the checks against measurements that bear on such cells, r²SCAN+rVV10 passed 1 and missed 2, as the members' records say. None was of a superlattice."], "members": [{"member": "(001)", "note": "Its own record lists a doubt.", "r²SCAN+rVV10": 37.8, "PBEsol": 35.0, "LDA": 36.3}, {"member": "(100)", "note": "Its own record lists a doubt.", "r²SCAN+rVV10": 27.3, "PBEsol": 31.0, "LDA": 24.7}], "agreement": {"margin": 0.5, "all methods": {"on_each_member's_sign": {"agree": 2, "disagree": 0}, "on_each_pair's_order": {"agree": 1, "disagree": 0}}, "PBEsol against r²SCAN+rVV10": {"on_each_member's_sign": {"agree": 2, "disagree": 0}, "on_each_pair's_order": {"agree": 1, "disagree": 0}, "mean_difference": 0.45, "mean_absolute_difference_as_percent_of_the_mean_size": 10.0, "mean_absolute_difference_in_changes_between_members_as_percent_of_their_mean_size": 61.9}, "LDA against r²SCAN+rVV10": {"on_each_member's_sign": {"agree": 2, "disagree": 0}, "on_each_pair's_order": {"agree": 1, "disagree": 0}, "mean_difference": -2.05, "mean_absolute_difference_as_percent_of_the_mean_size": 6.3, "mean_absolute_difference_in_changes_between_members_as_percent_of_their_mean_size": 10.5}}}, {"quantity": "the permittivity between fields of ±1 MV/cm normal to the layers", "methods_and_checks": ["DFT in VASP at 0 K, in small ordered cells, from structures that the learned potential PET-MAD proposed. Each functional has its own relaxations. Of the checks against measurements that bear on such cells, r²SCAN+rVV10 passed none and missed 1, as the members' records say. None was of a superlattice."], "members": [{"member": "(001)", "note": "Its own record lists a doubt.", "r²SCAN+rVV10": 18.2, "PBEsol": 18.9, "LDA": 17.8}, {"member": "(100)", "note": "Its own record lists a doubt.", "r²SCAN+rVV10": 27.3, "PBEsol": 27.8, "LDA": 25.8}], "agreement": {"margin": 0.8, "all methods": {"on_each_member's_sign": {"agree": 2, "disagree": 0}, "on_each_pair's_order": {"agree": 1, "disagree": 0}}, "PBEsol against r²SCAN+rVV10": {"on_each_member's_sign": {"agree": 2, "disagree": 0}, "on_each_pair's_order": {"agree": 1, "disagree": 0}, "mean_difference": 0.6, "mean_absolute_difference_as_percent_of_the_mean_size": 2.6, "mean_absolute_difference_in_changes_between_members_as_percent_of_their_mean_size": 2.2}, "LDA against r²SCAN+rVV10": {"on_each_member's_sign": {"agree": 2, "disagree": 0}, "on_each_pair's_order": {"agree": 1, "disagree": 0}, "mean_difference": -0.95, "mean_absolute_difference_as_percent_of_the_mean_size": 4.2, "mean_absolute_difference_in_changes_between_members_as_percent_of_their_mean_size": 12.1}}}, {"quantity": "the gap, in eV", "methods_and_checks": ["DFT in VASP at 0 K, in small ordered cells, from structures that the learned potential PET-MAD proposed. Each functional has its own relaxations, but for the hybrids and any G₀W₀, which are on the r²SCAN+rVV10 structures. Of the checks against measurements that bear on such cells, HSE06 passed 1 and missed none, as the members' records say. None was of a superlattice."], "members": [{"member": "(001)", "note": "Its own record lists a doubt.", "r²SCAN+rVV10": 3.03, "PBEsol": 2.65, "LDA": 2.55, "HSE06": 4.21, "dielectric-dependent hybrid": 4.39}, {"member": "(100)", "note": "Its own record lists a doubt.", "r²SCAN+rVV10": 3.18, "PBEsol": 2.8, "LDA": 2.77, "HSE06": 4.35, "dielectric-dependent hybrid": 4.49}], "agreement": {"margin": 0.02, "all methods": {"on_each_member's_sign": {"agree": 2, "disagree": 0}, "on_each_pair's_order": {"agree": 1, "disagree": 0}}, "PBEsol against r²SCAN+rVV10": {"on_each_member's_sign": {"agree": 2, "disagree": 0}, "on_each_pair's_order": {"agree": 1, "disagree": 0}, "mean_difference": -0.38, "mean_absolute_difference_as_percent_of_the_mean_size": 12.2, "mean_absolute_difference_in_changes_between_members_as_percent_of_their_mean_size": 0.0}, "LDA against r²SCAN+rVV10": {"on_each_member's_sign": {"agree": 2, "disagree": 0}, "on_each_pair's_order": {"agree": 1, "disagree": 0}, "mean_difference": -0.445, "mean_absolute_difference_as_percent_of_the_mean_size": 14.3, "mean_absolute_difference_in_changes_between_members_as_percent_of_their_mean_size": 46.7}, "HSE06 against r²SCAN+rVV10": {"on_each_member's_sign": {"agree": 2, "disagree": 0}, "on_each_pair's_order": {"agree": 1, "disagree": 0}, "mean_difference": 1.17, "mean_absolute_difference_as_percent_of_the_mean_size": 37.8, "mean_absolute_difference_in_changes_between_members_as_percent_of_their_mean_size": 6.7}, "dielectric-dependent hybrid against r²SCAN+rVV10": {"on_each_member's_sign": {"agree": 2, "disagree": 0}, "on_each_pair's_order": {"agree": 1, "disagree": 0}, "mean_difference": 1.33, "mean_absolute_difference_as_percent_of_the_mean_size": 43.0, "mean_absolute_difference_in_changes_between_members_as_percent_of_their_mean_size": 33.3}}}]}